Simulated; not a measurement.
{"formula": "Rb5Tl3O", "space_group": "Cmcm", "property": "band gap", "method": {"name": "HSE06, without phonons or spin–orbit coupling, but for the values that name the coupling", "program": "dft", "known_error": "In our tests on 27 semiconductors to which it gave under 1 eV, HSE06 missed the measured gap by 0.2 eV on average."}, "notes": ["HSE06's band edges were sought on its k-mesh, at points where the ground state's bands lie at or near their edges, and where its own levels pointed to a narrower gap. So a place that symmetry doesn't fix is usually taken from those bands, and is only rough.", "The change that spin–orbit coupling makes to the gap is from HSE06 made self-consistent with it.", "Coordinates of k are in the reciprocal axes of the conventional cell."], "caution": "The crystal's structure or ground state is in some doubt; see the notes after the results.", "structure": {"cell": {"a": 8.717, "b": 34.181, "c": 9.144}, "sites": [["Rb", "8f", 0, 0.0514, 0.0351], ["Rb", "8f", 0, 0.1797, 0.0371], ["Rb", "8g", 0.1994, 0.4932, 0.25], ["Rb", "8g", 0.223, 0.7658, 0.25], ["Rb", "8g", 0.2401, 0.3717, 0.25], ["Tl", "8f", 0, 0.3177, 0.564], ["Tl", "8f", 0, 0.4215, 0.5468], ["Tl", "8g", 0.204, 0.626, 0.25], ["O", "4c", 0, 0.8241, 0.25], ["O", "4c", 0, 0.9902, 0.25]], "relaxed_in": "r²SCAN", "starting_structure": "a measured one from the Crystallography Open Database"}, "values": {"band_gap_eV": 0.34, "gap_type": "indirect", "valence_top_at": "zone-boundary point k = (0, 0, 0.5)", "conduction_bottom_at": "near k = (0.4, 1, 0)", "least_direct_gap_eV": 0.44, "least_direct_gap_at": "near k = (0.4, 1, 0)", "band_gap_with_spin_orbit_eV": 0.39, "least_direct_gap_with_spin_orbit_eV": 0.54}, "ground_state": {"method": "r²SCAN", "program": "dft", "energy_above_hull_meV_per_atom": 0, "band_gap_eV": 0.25, "band_gap_with_spin_orbit_eV": 0.28, "magnetic_order": "none"}, "notes_on_the_results": {"notes": ["The coupling changes the ground state's gap by at most a third, and on average narrows its direct gaps by under a third of the least one, so the bands are taken not to be inverted by it.", "The remaining notes are on the crystal's structure and ground state.", "The ground state's band edges weren't searched for again with spin–orbit coupling, so its gap with that may be too wide."]}, "run_times": {"this_property": ["HSE06 single point with band energies, 5 runs (36 atoms): from 50 s (9 k-points, bands at 7 k-points) to 1.8 min (9 k-points, bands at 13 k-points) on 32 vCPUs, summing to 5.8 min.", "HSE06+SOC single point with band energies, 2 runs (36 atoms, 9 k-points): 39 min (bands at 3 k-points) and 63 min (bands at 7 k-points) on 8 vCPUs (Intel Xeon).", "Together these used 17 vCPU-hours."]}}